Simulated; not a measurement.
{"material": "amorphous Si₀.₉Zr₀.₁O₂ on GaAs", "family": "amorphous insulators on silicon, germanium and other cubic channels", "design": {"channel": "GaAs", "host": "Si", "guest": "Zr", "share": 0.1, "nitrogen": 0}, "what": "one cell of amorphous Si₀.₉Zr₀.₁O₂", "formula": "Zr4O76Si34", "method": "Quenched from the melt with the learned potential PET-MAD, which also gave the vibrations, and relaxed with its cell in r²SCAN (our DFT code). The gap with vibrations is from one snapshot, so its difference from the gap at rest is noisy. A gap is at Γ. It passes over one filled level for every 20 anions, and up to as many empty ones that are spread over fewer than ten atoms. The optical permittivity is from r²SCAN in VASP.", "check_against_measurements": {"summary": "This method failed its check, against internal photoemission from one group on 12 channels and photoemission from seven groups on silicon. Between channels, a change in the insulator's conduction edge over the channel's valence edge was 0.68 eV off (root mean square), where 0.5 was allowed and predicting no change gives 0.70. A change of insulator was 0.69 eV off for electrons, against 0.64, and 0.87 for holes, against 0.92. Without silica, both were about twice as far off as predicting no change. Against internal photoemission, the conduction edges of insulators other than silica lay 0.5 eV too low on silicon, on average, and 0.5 eV too high on germanium. Barriers for holes were 0.7 eV too high on average, and Al₂O₃'s and HfO₂'s on silicon 0.9 to 2.3 eV too high. Nine of the alloy channels weren't compared, SiGe among them. The channel's gap, which the barrier for electrons subtracts, is unchecked, as are the density, the permittivity and the bonds.", "properties": {}}, "caveats": ["By our own rule, a cell is partly crystallised if its cations' strongest Bragg peak is over half a perfect crystal's. Glassy ones have 0.15 to 0.4 of it, and some lie between.", "The hybrid's gaps of these glasses can miss those of real films by about 2 eV either way. Silica's is 9.9 eV against a measured 8.9 (Afanas'ev and Stesmans, 2000)."], "quench_ps": 13.8, "partly_crystallised": false, "density_g_cm3": 2.437, "optical_permittivity_zz": 2.286, "gap_ev": {"r2scan": 6.134, "hse06": 7.356, "dielectric_dependent_pbe0": 9.818, "dielectric_dependent_pbe0_with_vibrations": 9.397}, "cations": {"Si": {"anions_around": 3.971, "median_bond_angstrom": 1.619}, "Zr": {"anions_around": 5.0, "median_bond_angstrom": 2.01}}, "largest_force_left_ev_angstrom": 0.027, "structure_from_learned_potential": {"lattice_angstrom": [[11.987, 0.0, 0.0], [0.0, 11.987, 0.0], [0.0, 0.0, 11.987]], "sites_fractional": [["O", 0.0645, 0.7173, 0.3], ["O", 0.3028, 0.9589, 0.8093], ["O", 0.7397, 0.3874, 0.5117], ["O", 0.2552, 0.3127, 0.7342], ["Si", 0.2459, 0.6645, 0.728], ["Si", 0.8918, 0.8914, 0.516], ["Si", 0.7525, 0.3424, 0.6382], ["Si", 0.075, 0.3615, 0.143], ["O", 0.4734, 0.1602, 0.3821], ["O", 0.9569, 0.6072, 0.6953], ["O", 0.2512, 0.8686, 0.997], ["Si", 0.723, 0.0015, 0.9069], ["O", 0.9447, 0.4942, 0.419], ["O", 0.8475, 0.5616, 0.8856], ["O", 0.6628, 0.1175, 0.8621], ["Zr", 0.1114, 0.9494, 0.029], ["Si", 0.4303, 0.2839, 0.4154], ["O", 0.3374, 0.3089, 0.1009], ["O", 0.2577, 0.7421, 0.4068], ["Si", 0.4031, 0.0412, 0.7689], ["O", 0.6879, 0.7741, 0.0557], ["Si", 0.1827, 0.0502, 0.2686], ["O", 0.418, 0.8901, 0.33], ["Si", 0.5557, 0.184, 0.9146], ["O", 0.5157, 0.6447, 0.1415], ["O", 0.5481, 0.3153, 0.8834], ["Si", 0.2866, 0.2508, 0.211], ["O", 0.0264, 0.4373, 0.245], ["O", 0.7842, 0.1953, 0.1072], ["O", 0.9807, 0.9149, 0.417], ["O", 0.3059, 0.7308, 0.8287], ["O", 0.7472, 0.6373, 0.6992], ["O", 0.8513, 0.9973, 0.869], ["Si", 0.0983, 0.2011, 0.4717], ["O", 0.3687, 0.2926, 0.5354], ["O", 0.1527, 0.2712, 0.2057], ["O", 0.4282, 0.4279, 0.7328], ["O", 0.8446, 0.0078, 0.5687], ["O", 0.059, 0.0473, 0.9101], ["Si", 0.3058, 0.8211, 0.304], ["Si", 0.6738, 0.1157, 0.1112], ["Si", 0.8959, 0.126, 0.6081], ["O", 0.6324, 0.0859, 0.2352], ["O", 0.4247, 0.5954, 0.3369], ["O", 0.9722, 0.3022, 0.0853], ["O", 0.5387, 0.3654, 0.4117], ["O", 0.3183, 0.6604, 0.6146], ["O", 0.4615, 0.8488, 0.9129], ["Si", 0.6732, 0.338, 0.4059], ["O", 0.669, 0.5478, 0.026], ["Si", 0.552, 0.3998, 0.7782], ["Si", 0.3057, 0.4263, 0.7887], ["O", 0.6843, 0.2017, 0.4095], ["O", 0.5565, 0.5843, 0.5918], ["O", 0.3386, 0.5265, 0.131], ["O", 0.7904, 0.374, 0.9805], ["O", 0.6234, 0.8074, 0.3183], ["Si", 0.1377, 0.6713, 0.4028], ["Si", 0.947, 0.0904, 0.8507], ["O", 0.8365, 0.8373, 0.2523], ["Zr", 0.9957, 0.8617, 0.2546], ["Si", 0.2913, 0.428, 0.0522], ["O", 0.3632, 0.124, 0.6716], ["Si", 0.8446, 0.5575, 0.7494], ["O", 0.8655, 0.5322, 0.1137], ["O", 0.014, 0.8412, 0.0851], ["O", 0.4444, 0.1198, 0.872], ["Si", 0.4, 0.6212, 0.2066], ["O", 0.29, 0.1142, 0.2141], ["O", 0.5007, 0.7956, 0.5004], ["O", 0.2104, 0.9159, 0.2843], ["Si", 0.3275, 0.8496, 0.8891], ["Si", 0.5492, 0.8567, 0.8084], ["O", 0.7882, 0.8184, 0.465], ["O", 0.973, 0.173, 0.5073], ["Si", 0.536, 0.8731, 0.3968], ["O", 0.9006, 0.2026, 0.91], ["O", 0.1789, 0.1883, 0.5772], ["O", 0.0705, 0.6796, 0.5168], ["O", 0.7075, 0.0053, 0.0414], ["Si", 0.2933, 0.2317, 0.6313], ["Si", 0.8598, 0.2665, 0.0203], ["Zr", 0.8462, 0.5103, 0.2802], ["Si", 0.5976, 0.1087, 0.3635], ["Si", 0.6139, 0.6221, 0.7081], ["Si", 0.6271, 0.6653, 0.0741], ["O", 0.5691, 0.1768, 0.0491], ["O", 0.1642, 0.5379, 0.3873], ["O", 0.6262, 0.3361, 0.686], ["O", 0.5564, 0.7372, 0.7482], ["Si", 0.7536, 0.7774, 0.3396], ["O", 0.1443, 0.1134, 0.3794], ["O", 0.155, 0.4309, 0.0601], ["Si", 0.7977, 0.5078, 0.9999], ["O", 0.2289, 0.5332, 0.7605], ["O", 0.3385, 0.3112, 0.3195], ["O", 0.9702, 0.1104, 0.72], ["O", 0.6016, 0.5232, 0.8025], ["O", 0.8017, 0.2175, 0.6373], ["Si", 0.0631, 0.4473, 0.3796], ["O", 0.9453, 0.821, 0.6205], ["O", 0.3233, 0.4291, 0.9228], ["O", 0.129, 0.731, 0.7154], ["O", 0.6697, 0.8931, 0.8503], ["Zr", 0.4348, 0.6471, 0.5003], ["O", 0.592, 0.9915, 0.4294], ["O", 0.0799, 0.029, 0.1823], ["Si", 0.0206, 0.7108, 0.6374], ["O", 0.7654, 0.6438, 0.3237], ["O", 0.8279, 0.4284, 0.7097], ["O", 0.103, 0.3292, 0.4282], ["O", 0.7318, 0.3929, 0.2978], ["O", 0.5014, 0.9564, 0.7276], ["O", 0.3243, 0.7357, 0.2012]]}, "structure_after_r2scan": {"lattice_angstrom": [[12.259, -0.012, 0.168], [-0.012, 11.961, -0.217], [0.168, -0.217, 11.788]], "sites_fractional": [["O", 0.0751, 0.7127, 0.2974], ["O", 0.2942, 0.9741, 0.8242], ["O", 0.7313, 0.3891, 0.5112], ["O", 0.2557, 0.3201, 0.7349], ["Si", 0.2467, 0.6715, 0.7293], ["Si", 0.897, 0.8965, 0.5201], ["Si", 0.7524, 0.351, 0.6389], ["Si", 0.0773, 0.3531, 0.1456], ["O", 0.4744, 0.1522, 0.3772], ["O", 0.9483, 0.625, 0.6997], ["O", 0.246, 0.8729, 0.0081], ["Si", 0.7166, 0.0133, 0.8858], ["O", 0.9481, 0.4884, 0.4295], ["O", 0.8493, 0.5683, 0.8938], ["O", 0.6594, 0.1324, 0.8539], ["Zr", 0.103, 0.9464, 0.0237], ["Si", 0.4304, 0.2771, 0.4093], ["O", 0.3329, 0.2988, 0.0892], ["O", 0.2586, 0.7429, 0.4107], ["Si", 0.3957, 0.0472, 0.7725], ["O", 0.6244, 0.7433, 0.9636], ["Si", 0.1899, 0.0417, 0.2677], ["O", 0.429, 0.8759, 0.3307], ["Si", 0.5529, 0.1933, 0.916], ["O", 0.5088, 0.6286, 0.1302], ["O", 0.5425, 0.3257, 0.893], ["Si", 0.2863, 0.2424, 0.2032], ["O", 0.0318, 0.4333, 0.2505], ["O", 0.781, 0.1963, 0.1067], ["O", 0.9831, 0.9138, 0.4154], ["O", 0.3038, 0.745, 0.8284], ["O", 0.7391, 0.6462, 0.7167], ["O", 0.8412, 0.0046, 0.8414], ["Si", 0.1034, 0.2034, 0.472], ["O", 0.3663, 0.2881, 0.5313], ["O", 0.155, 0.2646, 0.2044], ["O", 0.431, 0.4274, 0.7326], ["O", 0.848, 0.0164, 0.5673], ["O", 0.0452, 0.0345, 0.9021], ["Si", 0.3133, 0.8161, 0.3076], ["Si", 0.6726, 0.1168, 0.1049], ["Si", 0.9, 0.1359, 0.6039], ["O", 0.6343, 0.0779, 0.2288], ["O", 0.4304, 0.5945, 0.3398], ["O", 0.9726, 0.293, 0.0951], ["O", 0.5368, 0.3599, 0.4069], ["O", 0.3204, 0.6636, 0.6137], ["O", 0.453, 0.8688, 0.9184], ["Si", 0.6694, 0.3346, 0.4036], ["O", 0.686, 0.5447, 0.0493], ["Si", 0.5493, 0.4063, 0.7857], ["Si", 0.309, 0.4332, 0.789], ["O", 0.6799, 0.1984, 0.4082], ["O", 0.5615, 0.5794, 0.5997], ["O", 0.332, 0.5129, 0.1445], ["O", 0.8053, 0.3767, 0.9854], ["O", 0.6361, 0.7975, 0.3219], ["Si", 0.1425, 0.6725, 0.4045], ["Si", 0.9439, 0.089, 0.8414], ["O", 0.8437, 0.8164, 0.2538], ["Zr", 0.9989, 0.8497, 0.2537], ["Si", 0.2883, 0.421, 0.0533], ["O", 0.356, 0.1261, 0.6741], ["Si", 0.8403, 0.5706, 0.7559], ["O", 0.8799, 0.5336, 0.124], ["O", 0.0105, 0.8354, 0.0796], ["O", 0.4445, 0.1292, 0.8726], ["Si", 0.3998, 0.612, 0.2086], ["O", 0.2893, 0.1061, 0.202], ["O", 0.5099, 0.7917, 0.5044], ["O", 0.2252, 0.914, 0.2902], ["Si", 0.3234, 0.8628, 0.8963], ["Si", 0.5385, 0.8627, 0.809], ["O", 0.795, 0.8208, 0.4738], ["O", 0.9776, 0.1777, 0.5004], ["Si", 0.5434, 0.8651, 0.3972], ["O", 0.9032, 0.1998, 0.9116], ["O", 0.177, 0.1907, 0.5808], ["O", 0.0686, 0.6862, 0.5174], ["O", 0.7051, 0.0092, 0.0237], ["Si", 0.2908, 0.2326, 0.6311], ["Si", 0.8633, 0.2655, 0.0252], ["Zr", 0.8513, 0.5013, 0.2909], ["Si", 0.5974, 0.1028, 0.36], ["Si", 0.6087, 0.6279, 0.7199], ["Si", 0.6049, 0.6466, 0.0406], ["O", 0.5701, 0.1815, 0.0514], ["O", 0.1653, 0.5378, 0.392], ["O", 0.6314, 0.3428, 0.6964], ["O", 0.5409, 0.7412, 0.7459], ["Si", 0.7619, 0.768, 0.35], ["O", 0.1535, 0.1134, 0.3789], ["O", 0.1546, 0.4199, 0.0581], ["Si", 0.811, 0.5105, 0.0112], ["O", 0.2358, 0.5409, 0.7637], ["O", 0.3433, 0.3015, 0.3118], ["O", 0.9752, 0.1212, 0.7132], ["O", 0.5901, 0.5328, 0.8178], ["O", 0.808, 0.229, 0.6352], ["Si", 0.0667, 0.4467, 0.3862], ["O", 0.953, 0.8351, 0.6265], ["O", 0.3256, 0.438, 0.9246], ["O", 0.1292, 0.7323, 0.7187], ["O", 0.659, 0.909, 0.826], ["Zr", 0.4457, 0.6433, 0.5077], ["O", 0.5944, 0.9875, 0.4263], ["O", 0.0852, 0.0145, 0.188], ["Si", 0.0213, 0.7209, 0.6421], ["O", 0.7731, 0.6335, 0.346], ["O", 0.8255, 0.4426, 0.7063], ["O", 0.1114, 0.331, 0.4313], ["O", 0.7341, 0.3864, 0.2961], ["O", 0.484, 0.9551, 0.725], ["O", 0.3279, 0.7267, 0.2023]]}, "run_times": ["r²SCAN and HSE06 on the channel's crystal in our DFT code (8 atoms): 46 s on 16 vCPUs (Intel Xeon).", "melt, quench and vibrations of the glass with PET-MAD, 6 runs (114 atoms): 2,374 to 2,482 s each on 4 vCPUs (AMD EPYC).", "r²SCAN relaxation of the glass in our DFT code, 6 runs (114 atoms): 124 to 277 s each on 16 vCPUs (AMD EPYC, Intel Xeon).", "levels of the glass in our DFT code, once with HSE06 and twice with dielectric-dependent PBE0, 6 runs (114 atoms): 188 to 464 s each on 16 vCPUs (AMD EPYC, Intel Xeon).", "melt and quench of the insulator on the channel with PET-MAD, 10 runs (244 atoms): 585 to 1,295 s each on 16 vCPUs (AMD EPYC, Intel Xeon).", "r²SCAN relaxation of the stack in our DFT code, 10 runs (244 atoms): 261 to 763 s each on 16 vCPUs (AMD EPYC, Intel Xeon)."]}